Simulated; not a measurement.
{"reaction": "Si(OMe)3(OSiH3) → Si(OMe)3 + OSiH3", "what": "Loss of OSiH3 from trimethoxy(siloxy)silane as a radical, in the gas", "ligands": {"OMe": "methoxo", "OSiH3": "siloxo"}, "about": "Each species is calculated as one uncharged molecule in vacuum, in its lowest form found, whatever its form in a real solid, liquid or vapour. Molecules are chosen to fill series, and some have never been made.", "series": ["Loss of X from Si(OMe)3X as a radical, in the gas", "Loss of OSiH3 from Si(OSiH3)Z3 as a radical, in the gas"], "method": {"program": "The DFT code, in Gaussian basis sets, with all electrons and scalar relativity (X2C).", "structures": "Shapes, conformers and spins were searched with the learned potential OrbMol-v2. The lowest few of each spin were then relaxed in PBE0-D3(BJ), which also gave the harmonic vibrations. That used x2c-TZVPPall on C and H, and the energies' basis on other atoms.", "energies": "Single points on those structures, each with a search for lower electronic states, in x2c-TZVPPall (quadruple zeta from K on) with added diffuse functions, and with no counterpoise correction. Open shells are unrestricted, and so is a singlet where that lowers it. Each species has the spin that is lowest in ωB97M-V, which is the main method. ωB97M(2) is a double hybrid.", "CCSD(T)": "On restricted Hartree–Fock orbitals, in x2c-TZVPPall, plus MP2's change on going to x2c-QZVPPall with added diffuse functions. Hf to Hg instead have cc-pwCVTZ-PP and cc-pwCVQZ-PP, with core potentials. The valence is correlated, with any shells just under it, and the rest is frozen. It isn't extrapolated to a complete basis.", "thermal_terms": "An ideal gas at 1 bar, of rigid rotors with PBE0-D3(BJ)'s unscaled harmonic vibrations. The entropy of modes under about 100 cm⁻¹ is damped by Grimme's formula. Only one conformer counts, so entropies and free energies of floppy molecules are rough. All the methods share these terms, and the spin–orbit shift.", "charges_and_bond_orders": "Intrinsic charges and spin populations come from the DFT code's own form of intrinsic atomic orbitals, and bond orders are Wiberg–Mayer indices in similar orbitals.", "spin_orbit_coupling": "Only degenerate radicals' first-order lowering is counted, from their PBE0 orbitals, or for a free atom from the DFT code's built-in PBE atom."}, "check_against_measurements": "This reaction counts as unchecked, as the check had too few cases like it. On 36 measured main-group bond enthalpies (nearly all to H, halogens or alkyls, and none of them to Ga or In), ωB97M-V is off by a mean of 10 kJ/mol (3.1%), and passes the marks that were set beforehand.", "check_of_the_search": "Of 139 random reactions that were searched again, with 2.5 times the effort and other random starts, 0 of 263 species and 2 of 32 saddles came out over 4 kJ/mol lower. The largest fall in a barrier was 41 kJ/mol (13%). The reaction enthalpies moved by a mean of 0.1 kJ/mol (0.04%). That leaves out 1 whose repeat hadn't ended.", "products_less_reactants": {"enthalpy_at_298_K_kJ_per_mol": {"ωB97M-V": 598.6, "PBE0-D3(BJ)": 567.2, "r²SCAN-D4": 560.7, "ωB97M(2)": 597.9, "CCSD(T)": 603.9}, "agreement": "The 5 values agree on its sign. They span 43 kJ/mol, or 7% of ωB97M-V's.", "its_parts_kJ_per_mol": {"ωB97M-V electronic energy": 612.3, "spin–orbit shift": -0.7, "PBE0-D3(BJ) zero-point energy": -15.5, "heating to 298 K": 2.5}, "PBE0-D3(BJ)_entropy_at_298_K_J_per_mol_K": 175, "ωB97M-V_Gibbs_energy_at_1_bar_kJ_per_mol": {"298 K": 546, "500 K": 509, "700 K": 471}, "D3(BJ)_dispersion's_part_of_PBE0's_value_kJ_per_mol": 12.0}, "the_broken_bond_in_PBE0-D3(BJ)": {"ligand": "OSiH3", "distances_Å": {"Si–O": 1.622}, "bond_order": 0.76, "relaxed_force_constant_N_per_m": 496, "ligand's_intrinsic_charge_e": -0.47, "ligand's_Bader_charge_e": -0.83, "electronic_energy_to_part_the_unrelaxed_fragments_kJ_per_mol": 588, "their_relaxation_afterwards_kJ_per_mol": {"the rest": -5, "the ligand": -3}}, "ceilings_on_the_rate": {"method": "A rough ceiling, as no path was searched: the equilibrium constant, times the rate at which the two products would rejoin if every collision of hard spheres 5 Å across did so, and at most kT/h. A barrier to rejoining, a change of spin or the need to line up makes the real rate lower, perhaps by powers of ten. It's the forward rate alone, in the high-pressure limit, so a small molecule at a reactor's pressure can be far slower, and a surface far faster. The rates aren't checked against measurements, and an error of 10 kJ/mol changes one 8-fold at 300 °C. The methods share their entropies, whose error can be tenfold too, and isn't in the spread.", "200 °C": {"log10_of_the_rate_per_s": {"ωB97M-V": -46.9, "PBE0-D3(BJ)": -43.4, "r²SCAN-D4": -42.7, "ωB97M(2)": -46.8, "CCSD(T)": -47.5}, "spread_across_methods_in_powers_of_ten": 4.8, "in_ωB97M-V": {"set_by": "the products' parting", "ΔH_kJ_per_mol": 598, "log10_of_the_prefactor_of_exp(−ΔH/RT)_per_s": 19.1}}, "300 °C": {"log10_of_the_rate_per_s": {"ωB97M-V": -35.3, "PBE0-D3(BJ)": -32.5, "r²SCAN-D4": -31.9, "ωB97M(2)": -35.3, "CCSD(T)": -35.8}, "spread_across_methods_in_powers_of_ten": 3.9, "in_ωB97M-V": {"set_by": "the products' parting", "ΔH_kJ_per_mol": 597, "log10_of_the_prefactor_of_exp(−ΔH/RT)_per_s": 19.1}}, "400 °C": {"log10_of_the_rate_per_s": {"ωB97M-V": -27.2, "PBE0-D3(BJ)": -24.8, "r²SCAN-D4": -24.3, "ωB97M(2)": -27.1, "CCSD(T)": -27.6}, "spread_across_methods_in_powers_of_ten": 3.4, "in_ωB97M-V": {"set_by": "the products' parting", "ΔH_kJ_per_mol": 596, "log10_of_the_prefactor_of_exp(−ΔH/RT)_per_s": 19.1}}}, "species": [{"species": "Si(OMe)3(OSiH3)", "name": "trimethoxy(siloxy)silane", "formula": "C3H12O4Si2", "spin": "singlet", "starts_relaxed": {"by the learned potential": 32, "by DFT, until clearly higher": 3}, "in_PBE0-D3(BJ)": {"bonds_to_the_centre": [{"ligand": "OMe", "count": 3, "distances_Å": {"Si–O": 1.623}, "bond_order": 0.77, "relaxed_force_constant_N_per_m": 500, "ligand's_intrinsic_charge_e": -0.45}, {"ligand": "OSiH3", "count": 1, "distances_Å": {"Si–O": 1.622}, "bond_order": 0.76, "relaxed_force_constant_N_per_m": 496, "ligand's_intrinsic_charge_e": -0.47}], "angles_degrees": {"O–Si–O": [106, 107, 108, 109, 113, 114]}, "centre's_charge_e": {"intrinsic": 1.83, "Bader": 3.28}, "dipole_moment_D": 1.03, "highest_filled_level_eV": -8.24, "orbital_gap_eV": 8.02, "zero_point_energy_kJ_per_mol": 418.5, "entropy_at_298_K_J_per_mol_K": 504, "strongest_harmonic_infrared_bands_[cm⁻¹,km/mol]": [[975, 407], [1106, 480], [1152, 571], [1220, 317], [2228, 331]], "atoms_Å": "Si 0.000 0.000 0.000; C 2.340 0.120 -1.296; O 1.415 -0.606 -0.514; H 3.177 -0.539 -1.528; H 2.714 0.991 -0.753; H 1.889 0.457 -2.234; C -0.706 2.291 1.207; O 0.292 1.397 0.765; H -1.295 1.853 2.018; H -1.378 2.568 0.392; H -0.213 3.189 1.581; C -1.670 -0.661 -1.986; O -1.042 0.331 -1.204; H -2.258 -1.341 -1.364; H -2.336 -0.166 -2.692; H -0.937 -1.247 -2.549; Si -0.166 -2.440 1.827; O -0.648 -1.133 0.962; H 1.033 -2.122 2.642; H 0.142 -3.573 0.919; H -1.286 -2.819 2.721"}}, {"species": "Si(OMe)3", "name": "trimethoxosilicon", "formula": "C3H9O3Si", "spin": "doublet", "⟨S²⟩_in_ωB97M-V": 0.751, "starts_relaxed": {"by the learned potential": 32, "by DFT, until clearly higher": 2}, "in_PBE0-D3(BJ)": {"bonds_to_the_centre": [{"ligand": "OMe", "count": 3, "distances_Å": {"Si–O": 1.635}, "bond_order": 0.82, "relaxed_force_constant_N_per_m": 456, "ligand's_intrinsic_charge_e": -0.45}], "angles_degrees": {"O–Si–O": [108]}, "centre's_charge_e": {"intrinsic": 1.34, "Bader": 2.45}, "centre's_intrinsic_spin_population": 0.73, "dipole_moment_D": 0.55, "highest_filled_level_eV": -5.62, "orbital_gap_eV": 3.81, "zero_point_energy_kJ_per_mol": 335.6, "entropy_at_298_K_J_per_mol_K": 427, "strongest_harmonic_infrared_bands_[cm⁻¹,km/mol]": [[823, 181], [1141, 726], [1209, 246], [3029, 204], [3098, 80]], "atoms_Å": "Si 0.000 0.000 0.000; C 1.445 -1.307 1.879; O 1.193 -0.985 0.527; H 1.682 -0.411 2.458; H 2.299 -1.983 1.908; H 0.588 -1.808 2.337; C 0.248 -0.805 -2.572; O 0.193 0.224 -1.608; H 0.373 -0.341 -3.551; H 1.093 -1.473 -2.386; H -0.674 -1.394 -2.581; C -0.594 2.602 0.453; O 0.165 1.447 0.743; H -0.453 2.915 -0.584; H -1.661 2.433 0.629; H -0.255 3.400 1.113"}}, {"species": "OSiH3", "name": "siloxyl radical", "formula": "H3OSi", "smiles": "[O][SiH3]", "spin": "doublet", "⟨S²⟩_in_ωB97M-V": 0.754}], "run_times": ["search over shapes, conformers and spins, with the learned potential OrbMol-v2, 3 runs (5 to 21 atoms): 13 to 96 s each on 4 vCPUs (AMD EPYC).", "PBE0-D3(BJ) relaxations and vibrations, in the DFT code, 2 runs (16 to 21 atoms): 60 to 179 s each on 8 vCPUs (AMD EPYC).", "single points in four functionals, with PBE0's charges and bond orders, in the DFT code, 2 runs (16 to 21 atoms): 38 to 121 s each on 8 vCPUs (AMD EPYC).", "PBE0-D3(BJ) relaxations and vibrations, in the DFT code (5 atoms): 57 s on 4 vCPUs (AMD EPYC).", "single points in four functionals, with PBE0's charges and bond orders, in the DFT code (5 atoms): 24 s on 4 vCPUs (AMD EPYC).", "CCSD(T) in a triple-zeta basis, and MP2 in a quadruple-zeta one, in the DFT code (21 atoms): 354 s on 32 vCPUs (AMD EPYC).", "CCSD(T) in a triple-zeta basis, and MP2 in a quadruple-zeta one, in the DFT code (16 atoms): 532 s on 16 vCPUs (AMD EPYC).", "CCSD(T) in a triple-zeta basis, and MP2 in a quadruple-zeta one, in the DFT code (5 atoms): 19 s on 4 vCPUs (AMD EPYC).", "PBE0-D3(BJ) single points of the two unrelaxed fragments, in the DFT code (16 atoms): 8 s on 4 vCPUs (AMD EPYC)."]}